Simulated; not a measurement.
{"formula": "Sc3Co7B2", "space_group": "R-3m", "property": "altermagnetism and spin splitting", "method": {"name": "r²SCAN", "program": "dft", "known_error": "Its classing of a given order agreed with a second analysis for all 137 antiferromagnets in our tests, so it is as sure as the calculated order and structure."}, "notes": ["The remaining notes are on the crystal's structure and ground state.", "r²SCAN puts the magnetic metals Cr, Fe and Co too low in energy beside many of their compounds, so one that has been made can seem unstable, most of all where that element is among its competing phases.", "r²SCAN can give a metal moments that are too large, or that the real one lacks, and can choose the wrong order."], "structure": {"cell": {"a": 4.901, "c": 20.701}, "sites": [["Sc", "3a", 0, 0, 0], ["Sc", "6c", 0, 0, 0.1441], ["Co", "3b", 0, 0, 0.5], ["Co", "18h", 0.1668, 0.8332, 0.2621], ["B", "6c", 0, 0, 0.332]], "relaxed_in": "r²SCAN", "starting_structure": "a calculated one from the Alexandria database"}, "values": {"is_altermagnet": false, "largest_spin_moment_within_a_sphere_μB": 1.79}, "ground_state": {"method": "r²SCAN", "program": "dft", "energy_above_hull_meV_per_atom": 30, "magnetic_order": "antiferromagnetic"}, "notes_on_the_results": {"notes": ["In the calculated order, spins are parallel out to 2.45 Å, and opposed in all of the Co2–Co2 pairs at 2.95 Å and in all at 3.83 Å. An element's sites are numbered as they come in the structure. The real crystal's pattern can be another.", "It isn't an altermagnet, since a translation takes one spin's atoms to the other's, which makes the two spins' bands the same at every k-point. None of the orders that were searched is one."]}}